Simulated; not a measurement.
{"formula": "AgCdInSe3", "space_group": "Cm", "property": "point defect", "of": {"defect": "Li on Cd's site"}, "method": {"name": "r²SCAN+rVV10 supercell at one k-point, searched from several starting structures in PBEsol, corrected for its size, and set against HSE06's band edges", "program": "VASP 6.6.1, with our DFT code for the band edges and the permittivity, and pydefect 0.10.1 for the correction", "known_error": "Twenty-four acceptors' levels were 0.26 eV from measured ones on average, and mostly too deep; formation energies were 0.5 eV off for Schottky and Frenkel pairs, nearly all in halides, and a like calculation of neutral oxygen vacancies was 0.8 eV off."}, "notes": ["Charges from +1 to −1 were calculated, in a supercell of 48 atoms whose images lie 10.5 Å apart. There, at one mean-value k-point, away from Γ, VASP relaxed seven defect structures with PBEsol, and then, with r²SCAN+rVV10, the best at each charge that the defect held. A relaxation stops, often at its first step in the second functional, once it is predicted to gain under 4 meV more in the first or 8 meV in the second, and that gain is counted. One that runs out of steps may have up to 50 meV left. The size correction (after Kumagai and Oba) uses a static permittivity of 10.0 to 11.1 by axis, from our DFT code's perturbation theory with r²SCAN. That functional gives this crystal a direct gap of only 0.22 eV, so the permittivity is a rough one, from a coarse k-mesh that avoids the points of high symmetry.", "Only the nearest neighbours are listed, so longer bonds may be left out.", "The remaining notes are on the crystal's structure and ground state.", "r²SCAN+rVV10 puts Cu's and Ag's filled d levels too high, so such a compound's gap is typically 0.6 to 1.1 eV too narrow, and can close."], "caution": "Some of these results are doubtful; see the notes after them.", "structure": {"cell": {"a": 14.222, "b": 4.262, "c": 6.125, "beta": 115.62}, "sites": [["Ag", "2a", 0, 0, 0], ["Cd", "2a", 0.3344, 0, 0.3319], ["In", "2a", 0.6626, 0, 0.6458], ["Se", "2a", 0.1652, 0, 0.9042], ["Se", "2a", 0.4988, 0, 0.2459], ["Se", "2a", 0.831, 0, 0.5826]], "relaxed_in": "r²SCAN+rVV10", "starting_structure": "a calculated one, made by putting other elements into a structure from the Materials Project or the Crystallography Open Database and relaxing it with the learned potential PET-OMat"}, "values": {"host_band_gap_eV": 0.74, "stable_charges": [0, -1], "further_charges_may_be_stable": true, "transition_levels": [{"charges": "0/-1", "above_valence_band_eV": null, "below_conduction_band_eV": null}], "formation_energy_with_fermi_level_at_valence_band_top_eV": {"0": null, "-1": 0.73}, "formation_energy_with_fermi_level_in_mid_gap_eV": 0.36, "growth_for_these_energies": {"favours_the_defect": "most", "chemical_potentials_from_elements_at_0_K_eV": {"Li": -2.27, "Cd": -1.4}, "in_equilibrium_with": ["the phases into which the crystal would decompose, in its place", "solid CdSe from the Materials Project", "solid AgInSe₂ from the Materials Project", "solid AgSe₂ (structure by analogy)", "solid Ag₂Se from the Materials Project", "solid LiInSe₂ from the Materials Project"]}}, "ground_state": {"method": "r²SCAN+rVV10", "program": "our DFT code", "energy_above_hull_meV_per_atom": 14, "magnetic_order": "none"}, "notes_on_the_results": {"notes": ["Aligned by the mean electrostatic potential, HSE06's valence-band top lies 0.35 eV below r²SCAN+rVV10's, and its conduction-band bottom 0.23 eV above r²SCAN+rVV10's, whose gap is 0.16 eV with the supercell's settings. Unless it is said below, a deep level stays put while those edges move, so its depth changes by that edge's shift.", "The level (0/−1) isn't settled: at a charge of 0, the search for a trapped hole found only one that has at most a quarter of its orbital on any one atom, and whose depth this method can't give. It isn't known whether the defect can turn positive.", "At a charge of −1, it has 4 Se at 2.51 to 2.58 Å, where Cd had 4 Se at 2.61 to 2.68 Å.", "These energies put the crystal 14 meV per atom above its competing phases of other formulas, which is within the functional's error, so it is taken as level with them, which narrows the chemical potentials' range or fixes them.", "These further numbers aren't settled. By r²SCAN+rVV10's own states, at +1, 0 and −1, (0/−1) lies 0.22 eV inside the valence band. A carrier in a wide orbital is counted from its band edge there, and moves with it from r²SCAN to HSE06. The energy of a hole in a wide orbital depends on the cell. At its one k-point, the perfect crystal's highest filled level lies 0.38 eV below the valence-band top. At a charge of 0 the search for a trapped hole found one that is bound by 0.11 eV, but only 17% of it lies on its leading atom. The distortion that traps the hole costs 0.11 eV, so that its light would peak at 0.52 eV.", "These numbers aren't settled, and are only for information. With the Fermi level at the valence-band top, the formation energy came out at 0.70 eV or less at a charge of 0. A bound isn't a run's energy, but that of the next charge with a weakly bound carrier added.", "With the Fermi level at the valence-band top, the formation energy is 1.45 eV at a charge of +1. By these runs that charge is never stable, and in a larger cell the defect may not keep it.", "With the Fermi level less than 0.01 eV below the conduction-band bottom its energy is below zero, so it would form until it had pushed the Fermi level back."]}, "run_times": {"this_property": ["Our DFT code, r²SCAN single point, 2 runs (6 atoms): 9 s (60 k-points) and 12 s (243 k-points) on 4 vCPUs.", "Our DFT code, r²SCAN single point with band energies, 4 runs (6 atoms, 135 k-points): from 10 s (bands at 5 k-points) to 32 s (bands at 205 k-points) on 4 vCPUs, summing to 80 s.", "Our DFT code, HSE06 single point with band energies, 2 runs (6 atoms, 135 k-points): 2.5 min (bands at 1 k-point) and 3.6 min (bands at 5 k-points) on 16 vCPUs (AMD EPYC).", "Our DFT code, HSE06 single point (6 atoms, 135 k-points): 2.6 min on 16 vCPUs (AMD EPYC).", "Our DFT code, r²SCAN DFPT permittivity and Born charges with their ground state (6 atoms, 48 k-points): 3.6 min on 4 vCPUs (AMD EPYC).", "Our DFT code, r²SCAN DFPT Γ-point phonons with their ground state (6 atoms, 48 k-points): 4.3 min on 16 vCPUs (AMD EPYC).", "pydefect, finite-size charge corrections, 13 runs: 2 to 3 s each on 4 vCPUs (AMD EPYC), summing to 34 s.", "Its runs, timed or not, include those on the perfect crystal, and any on an element, but not those behind its hull of competing phases."]}}